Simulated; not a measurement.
{"formula": "HgCrNpO6", "space_group": "C2/c", "property": "band gap", "method": {"name": "HSE06, without phonons or spin–orbit coupling", "program": "dft", "known_error": "We have no test on such magnets, and in our tests on four magnetic dioxides of actinides HSE06 missed the measured gap by 0.3 eV on average."}, "notes": ["The least direct gap is taken within one spin.", "HSE06 can hold up moments and open a false gap in a compound that is really a metal, as many with one d electron or a mixed valence are.", "Spin–orbit coupling, which is left out, splits a partly filled f shell, and may change this gap markedly.", "Coordinates of k are in the reciprocal axes of the conventional cell.", "The remaining notes are on the crystal's structure and ground state.", "A partly filled 5f shell has several states in r²SCAN, and a calculation can end in one that is up to 0.1 eV per atom above the lowest, with another gap and another ranking of the magnetic orders. An order of the 5f electrons can distort a crystal far more here than it really does: in our tests it strained a cubic one by 3.5%.", "The ground state's moments on neptunium are the spins alone, without the orbital moments that spin–orbit coupling brings. The real moments on neptunium, and their order, may be quite different, or they may vanish.", "r²SCAN puts the filled 5f levels of neptunium too high and the empty ones too low, so the real gap may be much wider than r²SCAN's, as it was by 1.5 to 2 eV in our tests of three dioxides.", "r²SCAN can choose the wrong magnetic order, or give one to a crystal that really has none."], "caution": "The crystal's structure or ground state is in some doubt; see the notes after the results.", "structure": {"cell": {"a": 5.548, "b": 8.896, "c": 9.999, "beta": 91.24}, "sites": [["Hg", "4a", 0, 0, 0], ["Cr", "4e", 0, 0.2842, 0.25], ["Np", "4e", 0, 0.6272, 0.25], ["O", "8f", 0.1203, 0.4533, 0.1468], ["O", "8f", 0.1454, 0.1499, 0.1381], ["O", "8f", 0.1888, 0.2219, 0.6507]], "relaxed_in": "r²SCAN", "starting_structure": "a calculated one from the Alexandria database"}, "values": {"band_gap_eV": 1.81, "gap_type": "indirect", "valence_top_at": "Γ", "conduction_bottom_at": "zone-boundary point k = (0, 1, 0)", "least_direct_gap_eV": 2.1, "least_direct_gap_at": "zone-boundary point k = (0, 1, 0)", "band_gap_with_spin_orbit_eV": null}, "ground_state": {"method": "r²SCAN", "program": "dft", "energy_above_hull_meV_per_atom": 76, "band_gap_eV": 0.18, "band_gap_with_spin_orbit_eV": 0.15, "magnetic_order": "ferromagnetic", "kind_of_order_is_decided_in_this_method": false}, "notes_on_the_results": {"notes": ["Both edges belong to the majority spin.", "HSE06 with spin–orbit coupling isn't set up here for magnets. The change that the coupling makes in r²SCAN would leave a gap of 1.78 eV, but what it does to this partly filled shell there needn't hold in HSE06.", "The remaining notes are on the crystal's structure and ground state.", "The crystal's relaxation began in space group P-31c with 18 atoms in the primitive cell, and didn't keep that symmetry.", "The magnetic order is undecided, since the lowest states are too close to rank with confidence.", "The gap depends on the order: in r²SCAN and on the same k-points, another state, with opposed spins and no net moment, has a gap that is 0.23 eV wider."]}, "run_times": {"this_property": ["HSE06 single point with band energies, 2 runs (18 atoms, 32 k-points, bands at 3 k-points, spin-polarised): 5.4 to 6.8 min each on 16 vCPUs (Intel Xeon).", "PBEsol+U single point, 8 runs (18 atoms, 12 k-points, spin-polarised): 24 to 68 s each on 4 vCPUs (Intel Xeon), summing to 6.0 min.", "PBEsol+U search for the lowest filling of the orbitals (18 atoms, 12 k-points, spin-polarised, light settings): 83 s on 4 vCPUs (Intel Xeon).", "Together these used 3.7 vCPU-hours."]}}